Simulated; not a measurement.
{"formula": "YSiF7", "space_group": "P2_1", "property": "band gap under pressure", "method": {"name": "r²SCAN, from cells of slightly less and more volume with the shape and atoms relaxed, at 0 K", "program": "dft", "known_error": "In our tests of r²SCAN on nine mostly stiff crystals without moments, the gap's dE/d ln V was on average 1.0 eV from the measured one and its dE/dP 7 meV per GPa, though a soft crystal's error per GPa can be many times that."}, "notes": ["The remaining notes are on the crystal's structure and ground state.", "The gap of a halide in r²SCAN is typically 25 to 35% too narrow, by our tests."], "values": {"gap_slope_with_pressure_meV_per_GPa": 44.0, "gap_slope_with_log_volume_eV": -2.95, "least_direct_gap_slope_with_log_volume_eV": -3.17, "hydrostatic_bulk_modulus_GPa": 67.0}, "structure": {"cell": {"a": 5.729, "b": 5.166, "c": 7.67, "beta": 101.69}, "sites": [["Y", "2a", 0.1661, 0, 0.1877], ["Si", "2a", 0.3053, 0.0175, 0.7191], ["F", "2a", 0.0842, 0.7999, 0.7123], ["F", "2a", 0.105, 0.263, 0.7017], ["F", "2a", 0.0969, 0.6333, 0.0365], ["F", "2a", 0.2646, 0.0054, 0.4958], ["F", "2a", 0.3514, 0.0349, 0.9439], ["F", "2a", 0.485, 0.281, 0.2628], ["F", "2a", 0.48, 0.7413, 0.2801]], "relaxed_in": "r²SCAN", "starting_structure": "a guess, made by putting other elements into another crystal's structure, and relaxing or resizing it with learned potentials"}, "ground_state": {"method": "r²SCAN", "program": "dft", "energy_above_hull_meV_per_atom": 10, "band_gap_eV": 8.58, "magnetic_order": "none"}, "notes_on_the_results": {"notes": ["With 2% less and more volume (steps of 0.02 in ln V), and the shape and atoms relaxed, the pressure changes by +1.38 and −1.31 GPa, which is a bulk modulus of 67.0 GPa. Each 1% of volume changes a by 0.06%, b by 0.68% and c by 0.30%, and the angles too.", "The r²SCAN gap changes by +62 meV when squeezed and by −56 meV when stretched, so dE/d ln V is −2.95 eV and dE/dP is 44.0 meV per GPa.", "The least direct gap changes by +66 meV when squeezed and by −61 meV when stretched, so its dE/d ln V is −3.17 eV and its dE/dP is 47.3 meV per GPa.", "The remaining notes are on the crystal's structure and ground state.", "The crystal lies 10 meV per atom above another structure of this formula, one built by analogy with a form of YPtF₇, in space group P2_1/c."]}, "run_times": {"this_property": ["r²SCAN relaxation in a fixed cell, 9 runs (18 atoms, 180 k-points): from 21 s (2 steps) to 42 s (6 steps) on 16 vCPUs, summing to 4.4 min.", "r²SCAN single point with band energies, 3 runs (18 atoms, 48 k-points, bands at 45 k-points): 10 to 12 s each on 16 vCPUs (AMD EPYC), summing to 32 s.", "Together these used 78 vCPU-minutes."]}}